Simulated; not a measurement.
{"formula": "C6H10S2", "space_group": "P2_1/c", "property": "effective masses", "method": {"name": "r²SCAN+rVV10 without spin–orbit coupling or phonons, as the bare bands' conductivity masses, averaged over each edge's carriers at 300 K", "program": "The DFT code and BoltzTraP2 26.3.1", "known_error": "We have no test on crystals of molecules, whose masses depend strongly on the functional, and whose real carriers often hop as small polarons."}, "notes": ["A carrier's mass is the harmonic mean over directions.", "The distance to the next band is the least at one k-point, among the states within 0.1 eV of the edge.", "Values are capped at 50 mₑ. A heavier mass is only rough, and the interpolation's noise can make it far too light.", "Coordinates of k are in the reciprocal axes of the conventional cell.", "The remaining notes are on the crystal's structure and ground state.", "In a crystal of molecules, the gap in r²SCAN+rVV10 was typically 35 to 45% narrower than by G₀W₀ in our tests."], "structure": {"cell": {"a": 5.243, "b": 13.642, "c": 11.258, "beta": 111.14}, "sites": [["C", "4e", 0.0192, 0.1402, 0.0709], ["C", "4e", 0.1556, 0.6599, 0.5632], ["C", "4e", 0.157, 0.0675, 0.6992], ["C", "4e", 0.2497, 0.0886, 0.1042], ["C", "4e", 0.2904, 0.0626, 0.6187], ["C", "4e", 0.4241, 0.1485, 0.5858], ["H", "4e", 0.0461, 0.6729, 0.3565], ["H", "4e", 0.0578, 0.0039, 0.7211], ["H", "4e", 0.1011, 0.614, 0.6296], ["H", "4e", 0.1463, 0.1362, 0.7461], ["H", "4e", 0.3162, 0.0556, 0.0324], ["H", "4e", 0.2979, -0.006, 0.5708], ["H", "4e", 0.3734, 0.6503, 0.5806], ["H", "4e", 0.3769, 0.077, 0.203], ["H", "4e", 0.3685, 0.6322, 0.9105], ["H", "4e", 0.4306, 0.2117, 0.6459], ["S", "4e", 0.1422, 0.7103, 0.1068], ["S", "4e", 0.2551, 0.1854, 0.4174]], "relaxed_in": "r²SCAN+rVV10", "starting_structure": "a measured one from the Crystallography Open Database"}, "values": {"electron_mass_mₑ": 0.84, "electron_masses_by_direction_mₑ": {"along a": 0.28, "along b": "over 50", "normal to the ab plane": "over 50"}, "electron_density_of_states_mass_mₑ": 6.2, "effective_density_of_conduction_states_at_300_K_per_cm3": 3.9e+20, "conduction_bottom_at": "zone-boundary point k = (0.5, 0, −0.5)", "distance_to_the_next_conduction_band_eV": 0.0, "hole_mass_mₑ": 1.9, "hole_masses_by_direction_mₑ": {"at 2° from a": 0.91, "along b": 2.5, "at 2° from the normal to the ab plane": 8.5}, "hole_density_of_states_mass_mₑ": 2.2, "effective_density_of_valence_states_at_300_K_per_cm3": 8.3e+19, "valence_top_at": "zone-boundary point k = (0.5, 0, 0)", "distance_to_the_next_valence_band_eV": 0.0}, "ground_state": {"method": "r²SCAN+rVV10", "program": "dft", "energy_above_hull_meV_per_atom": 161, "magnetic_order": "none"}, "notes_on_the_results": {"notes": ["The conduction band comes within 0.02 eV of its bottom at the zone-boundary point k = (0.5, 0, 0) too.", "Electrons, whose edge lies at the zone-boundary point k = (0.5, 0, −0.5): 0.28 mₑ along a, 51 along b and 350 normal to the ab plane, with a harmonic mean of 0.84. Their band comes within 0.02 eV of that edge at the zone-boundary point k = (0.5, 0, 0), where the gap counts as direct. Their density-of-states mass, with all bands and valleys, is 6.21 mₑ. Two bands meet at the edge, to within 5 meV.", "The remaining notes are on the crystal's structure and ground state.", "Its volume ends 7% smaller than in the measured structure from which it began. The calculation leaves out thermal and zero-point expansion."]}, "run_times": {"this_property": ["r²SCAN+rVV10 single point with band energies, 7 runs (72 atoms, 20 k-points): from 10 s (bands at 29 k-points) to 81 s (bands at 320 k-points) on 16 vCPUs, summing to 5.5 min.", "BoltzTraP2, band interpolation and Boltzmann transport (72 atoms, 12 bands, 647 irreducible k-points): 14 s on 4 vCPUs (AMD EPYC).", "Together these used 89 vCPU-minutes."]}}